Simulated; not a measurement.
{"formula": "B4C", "space_group": "Cm", "property": "a U for most anions' p and metals' d shells, and the gap", "method": {"name": "ACBN0, starting from the crystal as relaxed in r²SCAN", "program": "Octopus 16.4; Quantum ESPRESSO 7.5", "run_in": "PBEsol+U by ACBN0", "as_run": ["Octopus calculated a U, less its J, for each shell below, from its own orbitals and occupations by ACBN0, self-consistently in PBEsol, without spin or spin–orbit coupling and with no atom moved."], "by_quantity": ["band gap: PBEsol with ACBN0's U's"], "in_general": "ACBN0 gives most anions' p shells and most metals' filled or filling d shells a U, from their Hartree–Fock energy, self-consistently in PBEsol without spin–orbit coupling. Its orbitals aren't orthogonalised, which can change gaps by 1 eV. A magnet starts from its ground state's order, and its orbitals' states aren't searched. On 67 crystals, four magnetic, our tests missed measured gaps by 0.5 eV on average, and by up to 2.4. Octopus calculates the U's and the bands, and Quantum ESPRESSO checks the gap with the same U's. Our own scripts read the gaps from them.", "caveats": ["Real boron carbide has mostly B₁₁C icosahedra and C–B–C chains, and is rhombohedral because the C takes different places in different icosahedra. In this ordered monoclinic model it always takes the same."]}, "notes": ["Octopus calculated a U, less its J, for each shell below, from its own orbitals and occupations by ACBN0, self-consistently in PBEsol, without spin or spin–orbit coupling and with no atom moved.", "The band edges were sought on the k-mesh, and at the ground state's own edges and nearest valleys."], "values": {"band_gap_by_ACBN0_in_eV": 2.91, "mean_U_of_the_most_electronegative_anion's_p_shell_by_ACBN0_in_eV": 1.5}, "structure": {"cell": {"a": 8.753, "b": 5.594, "c": 5.045, "beta": 118.8}, "sites": [["B", "2a", 0, 0, 0], ["B", "2a", 0.1852, 0, 0.6568], ["B", "2a", 0.3834, 0, 0.6312], ["B", "2a", 0.6939, 0, 0.8083], ["B", "4b", 0.0249, 0.1625, 0.324], ["B", "4b", 0.1327, 0.2568, 0.1185], ["B", "4b", 0.2509, 0.2543, 0.5141], ["B", "4b", 0.3566, 0.161, 0.304], ["C", "2a", 0.1965, 0, 0.9944], ["C", "2a", 0.5729, 0, 0.9232], ["C", "2a", 0.8177, 0, 0.701]], "relaxed_in": "r²SCAN", "starting_structure": "a calculated one from the Materials Project"}, "notes_on_the_results": {"notes": ["Hubbard U: C1 2p 1.47, C2 2p 1.58 and C3 2p 1.51 eV. No other shell gets one. A state counts towards a U by its share on that shell, so the U is smaller, often by half, where the shell's band mixes with another.", "Band gap: those U's give 2.91 eV (Quantum ESPRESSO, which checks it, gives 2.91 eV). It is indirect, and the least direct one is 3.03 eV. In plain PBEsol, on the same structure, the gap is 2.87 eV."]}, "run_times": {"this_calculation": ["Octopus, PBEsol ACBN0 self-consistent DFT+U ground state with a second run without U (15 atoms, 4×4×4 k-mesh, 30×32×32 real-space grid): 4.5 min on 16 vCPUs (AMD EPYC)."]}}